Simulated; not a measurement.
{"property": "core-level binding energies and their shifts (XPS)", "surface": "bare RuAl(110)", "species": "AsH3 (arsine), after a reaction on the surface. It is split into AsH (bonded to the surface's Al and Ru) and 2 × H (bonded to the surface's Ru). Within the adsorbate 2 As–H bonds opened.", "structure_from": "r²SCAN+rVV10 in our DFT code relaxed it, after a search with a learned potential. That search was for the whole adsorbate and met this product on the way, so other products may lie lower, and the barrier to it wasn't calculated. In that functional it lies at -3.65 eV from the clean slab and the free adsorbate.", "series": ["Core levels of the products of the adsorption of the hydrides of Ge, As, Se and Br on bare RuAl(110), changing the element", "Core levels of the products of the adsorption of the hydrides of group 15 on bare RuAl(110), changing the element", "Core levels of the products of the adsorption of the compounds MH3 on bare RuAl(110), changing the central atom M", "Core levels of the products of the adsorption of AsH3 on bare silicides and aluminides, changing the compound"], "slab": "The slab was cut from the bulk crystal, with 4 atomic layers. The lowest 2 are held at the bulk's places. Here its cell has 32 Ru, 32 Al, As and 3 H in all, on 1.00 nm², which makes 1.00 of the added species per nm².", "definition": "A binding energy is the energy that takes one electron out of that atom's core shell, with the other electrons relaxed and the nuclei held, as in the main line of an X-ray photoelectron spectrum (XPS). It counts from the Fermi level. For a shift from a gas, the clean face's work function is added. A shift is this line less the other, so that a positive one is a higher binding energy. Its initial-state part is the change in the depth of the shell's Kohn–Sham level without a hole, and its final-state part is the rest, which is negative where the hole is better screened. Satellites, multiplets and vibrations are left out.", "method": "Plane-wave PAW DFT in VASP 6.6.1, in r²SCAN, RPBE and PBEsol, all on that one structure, with a cutoff of 450 eV, real-space projectors, Gaussian smearing of 0.15 eV, a Γ-centred 3×3 mesh, and the Coulomb kernel cut off across the vacuum. The PAW files are Ru, Al_GW, As_GW and H. Each energy is the difference of two self-consistent total energies, with and without the hole (ΔSCF). The hole is spherical and has no spin, and the rest of the core is frozen. The runs have no spin. The electron goes to the Fermi level. Our own classical correction, for a charge and its mirror image with the calculated dipole, takes out the repulsion of the hole's periodic images. Charges are Bader's, from critic2, and count the hole's own. They're only a rough guide to a shift, since a hole makes its atom's basin swell, and the border between two atoms of one element moves easily. So a species' gain of Bader electrons overstates what the hole draws from the slab, most of all where its atom is bonded to the surface. A bond here is a distance within about 0.4 Å of the sum of two covalent radii.", "scale": "The calculation gives only differences, so each functional is made to match one measured line of each element, which no shift depends on: As 3d5/2 at 41.7 eV from the Fermi level in arsenic (as given by the X-Ray Data Booklet); Ru 3d5/2 at 280 eV from the Fermi level in ruthenium (as given by the X-Ray Data Booklet); Al 2p3/2 at 72.7 eV from the Fermi level in aluminium (as given by Preobrajenski et al., 2021).", "known_errors": "Our lab check was on faces of metals, clean and with atoms or small molecules. r²SCAN missed 19 measured shifts of the substrate's own top atoms by 0.07 eV on average, or 20% of their mean size (RPBE by 0.06 eV and PBEsol by 0.06 eV), and by 0.1 at most, and had the right sign in 15 of the 15 of 0.2 eV or more. It missed 34 binding energies by 0.20 eV on average, or 0.05% (RPBE by 0.26 eV and PBEsol by 0.27 eV), and by 0.7 at most. In a change of those from one species or surface to another it missed by 0.29 eV, or 23% of the changes' mean size. That met our own marks. It had no case like this one, with such a species on this sort of substrate, so these values' errors may be larger. The scale of As, Ru and Al is set in a metallic crystal, and carries over to other materials less well. On such scales r²SCAN's binding energies of gases were off from measurements by -0.1 to +0.1 eV for Sn, -1.2 to -0.3 eV for Ti, -1.1 to -0.3 eV for Cr, +0.3 to +0.4 eV for Fe and +0.2 to +0.9 eV for Co (at most 0.3%), and no other element was tested. A distance between such a line and another element's has that error too, and shifts between like compounds should be surer. On the molecules by which we chose the PAW files, r²SCAN's shifts differed on average from those of all-electron PySCF, whose whole core relaxes, by 0.07 eV for As (3%; 3 molecules; 0.03 eV in the final-state part alone), 0.34 eV for Ru (5%; 3 molecules; 0.07 eV in the final-state part alone) and 0.15 eV for Al (6%; 6 molecules; 0.09 eV in the final-state part alone). In tests on Al, Cu or Ru, a line moved by 0.02 eV on average and 0.07 at most with the holes twice as far apart, at the same coverage (6 holes, in PBEsol); by 0.01 eV on average and 0.02 at most with a finer k-mesh (6 holes, in PBEsol); by 0.04 eV on average and 0.14 at most with a cutoff of 600 eV and exact projectors (6 holes, in r²SCAN). At the top of a tall species the holes' distance moved one by 0.11 eV. No thicker slab of a metal was tested. No shift of a surface species from a free molecule was checked against measurements, and such a one also has the error of the face's vacuum level. The lines are for this coverage, and include the field of the species in the other cells. In three PBEsol tests outside metals, a quarter of the coverage moved a line by 0.14 to 0.37 eV, or 14 to 27% of the species' change to the vacuum level. A line also depends on its structure: bonds 0.02 Å shorter moved one molecule's Hf 4f by 0.22 eV.", "substrate": {"about": "Its own lines are of a hole in a supercell of 128 atoms of the bulk crystal, at the slab's calculated lattice. The scales' crystals have lattices of their own, so even a pure metal's line can differ a little from the one that sets its scale.", "binding_energy_eV": {"Ru 3d5/2": {"r²SCAN": 278.67, "RPBE": 278.71, "PBEsol": 278.68}, "Al 2p3/2": {"r²SCAN": 71.62, "RPBE": 71.71, "PBEsol": 71.67}}, "clean_face's_work_function_eV": {"r²SCAN": 4.75, "RPBE": 4.58, "PBEsol": 4.8}, "work_function_with_the_species_in_r²SCAN_eV": 4.79}, "lines": [{"line": "As 3d5/2", "atom": "As1", "which_is": "As in AsH, bonded to H, and to 2 Ru and Al of the surface", "atoms_like_it_with_itself": 1, "bond_lengths_ang": {"H": [1.57], "surface Ru": [2.44, 2.44], "surface Al": [2.65]}, "height_over_the_clean_face's_outermost_heavy_atom_ang": 2.0, "binding_energy_eV": {"r²SCAN": 40.48, "RPBE": 40.6, "PBEsol": 40.62}, "shifts": [{"from": "free AsH3's As bonded to 3 H", "eV": {"r²SCAN": -3.72, "RPBE": -3.74, "PBEsol": -3.49}, "initial-state_part_in_r²SCAN_eV": 0.45, "final-state_part_in_r²SCAN_eV": -4.17}], "in_r²SCAN": {"bader_charge_without_and_with_the_hole_e": [0.01, -0.26], "species'_gain_of_bader_electrons_with_the_hole": 1.08, "correction_for_the_hole's_images_already_included_eV": 0.0}}, {"line": "Ru 3d5/2", "atom": "Ru2", "which_is": "surface Ru bonded to H, 6 Al and 4 Ru, and to As of the species", "atoms_like_it_with_itself": 2, "bond_lengths_ang": {"H": [1.78], "Al": [2.57, 2.6, 2.61, 2.63, 2.65, 2.67], "Ru": [2.97, 3.0, 3.05, 3.06], "species As": [2.44]}, "height_over_the_clean_face's_outermost_heavy_atom_ang": 0.1, "binding_energy_eV": {"r²SCAN": 279.02, "RPBE": 279.03, "PBEsol": 278.99}, "shifts": [{"from": "the substrate's own line", "eV": {"r²SCAN": 0.35, "RPBE": 0.32, "PBEsol": 0.31}, "initial-state_part_in_r²SCAN_eV": 0.33, "final-state_part_in_r²SCAN_eV": 0.02}], "in_r²SCAN": {"bader_charge_without_and_with_the_hole_e": [-1.46, -1.37], "correction_for_the_hole's_images_already_included_eV": 0.0}}, {"line": "Al 2p3/2", "atom": "Al3", "which_is": "surface Al bonded to 6 Ru and 4 Al, and to As of the species", "atoms_like_it_with_itself": 1, "bond_lengths_ang": {"Ru": [2.55, 2.55, 2.56, 2.56, 2.63, 2.63], "Al": [2.92, 2.97, 2.97, 2.98], "species As": [2.65]}, "height_over_the_clean_face's_outermost_heavy_atom_ang": 0.0, "binding_energy_eV": {"r²SCAN": 72.04, "RPBE": 72.12, "PBEsol": 72.09}, "shifts": [{"from": "the substrate's own line", "eV": {"r²SCAN": 0.42, "RPBE": 0.41, "PBEsol": 0.42}, "initial-state_part_in_r²SCAN_eV": 0.57, "final-state_part_in_r²SCAN_eV": -0.15}], "in_r²SCAN": {"bader_charge_without_and_with_the_hole_e": [1.88, 0.43], "correction_for_the_hole's_images_already_included_eV": 0.0}}, {"line": "Ru 3d5/2", "atom": "Ru4", "which_is": "surface Ru bonded to H, 6 Al and 4 Ru", "atoms_like_it_with_itself": 2, "bond_lengths_ang": {"H": [1.83], "Al": [2.55, 2.57, 2.59, 2.6, 2.6, 2.62], "Ru": [2.96, 2.97, 3.01, 3.01]}, "height_over_the_clean_face's_outermost_heavy_atom_ang": 0.0, "binding_energy_eV": {"r²SCAN": 278.65, "RPBE": 278.68, "PBEsol": 278.65}, "shifts": [{"from": "the substrate's own line", "eV": {"r²SCAN": -0.02, "RPBE": -0.03, "PBEsol": -0.03}, "initial-state_part_in_r²SCAN_eV": 0.08, "final-state_part_in_r²SCAN_eV": -0.1}], "in_r²SCAN": {"bader_charge_without_and_with_the_hole_e": [-1.62, -1.48], "correction_for_the_hole's_images_already_included_eV": 0.0}}], "agreement_of_the_functionals": {"shifts_whose_sign_they_agree_on": 3, "shifts_whose_sign_they_disagree_on": 0, "other_shifts_within_0.1_eV_of_zero_in_one_or_more": 1, "their_mean_span": "0.08 eV, or 7% of the shifts' mean size"}, "clean_face's_top_atoms'_binding_energies_in_r²SCAN_eV": ["Ru bonded to 6 Al and 4 Ru, 0.0 Å deep: 278.53", "Al bonded to 6 Ru and 4 Al, 0.0 Å deep: 71.71", "Al bonded to 8 Ru and 6 Al, 2.1 Å deep: 71.68", "Ru bonded to 8 Al and 6 Ru, 2.1 Å deep: 278.81"], "structure": {"about": "In Å, with z along the outward normal. The atoms with lines are numbered, and the rest of the species and the slab's nearest atoms follow.", "cell_ang": [[11.907, 0.0, 0.0], [-5.954, 8.42, 0.0], [0.0, 0.0, 19.0]], "atoms": ["As1 0.00 0.00 0.00", "Ru2 -1.50 0.44 -1.87", "Al3 0.00 -1.71 -2.02", "Ru4 4.47 0.45 -1.95", "H -0.01 -1.54 0.33", "H -2.98 0.00 -0.98", "H 2.98 0.00 -0.98", "Ru 1.51 0.44 -1.87", "Ru -1.48 -1.66 -4.09", "Ru 1.49 -1.66 -4.09", "Al 5.96 2.52 -2.02", "Ru -1.47 -3.81 -2.00", "Ru 1.48 -3.80 -2.00", "Al -2.97 2.55 -2.01", "Al 5.95 -1.66 -1.99", "Al 2.97 2.55 -2.01", "Al 3.00 0.44 -4.09", "Al 5.96 0.44 -4.09", "Al 0.00 2.56 -2.04", "Al -2.97 -1.71 -2.02", "Al 2.98 -1.70 -2.01", "Al 0.00 0.45 -4.05", "Al -2.99 0.44 -4.09", "Al 0.00 -3.77 -4.10", "Ru 7.44 0.44 -1.95", "Ru 4.47 2.55 -4.10", "Ru 4.47 -1.67 -4.09", "Ru -1.49 2.54 -4.09"]}, "run_times": ["the ground state of a slab in VASP, in PBEsol and then RPBE and then r²SCAN (68 atoms): 526 s on 16 vCPUs (AMD EPYC).", "a core hole of a slab in VASP, in PBEsol and then RPBE and then r²SCAN, 4 runs (68 atoms): 693 to 820 s each on 16 vCPUs (AMD EPYC, Intel Xeon)."]}